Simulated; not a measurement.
{"formula": "Nb6Co7", "space_group": "R-3m", "property": "a calculation that gave no result", "of": {"calculation": "a slab", "settings": {"faces": 3, "most_electrons": 2100, "hybrid_electrons": 1200, "states": true, "thickness": 12, "hybrid": false}, "face": "(0 1 -1 2)", "cut": "2 of 2"}, "method": {"name": "a slab, for the crystal as relaxed in r²SCAN", "program": "dft"}, "notes": ["The remaining notes are on the crystal's structure and ground state.", "r²SCAN puts the magnetic metals Cr, Fe and Co too low in energy beside many of their compounds, so one that has been made can seem unstable, most of all where that element is among its competing phases.", "r²SCAN can give a metal moments that are too large, or that the real one lacks, and can choose the wrong order."], "caution": "The crystal's structure or ground state is in some doubt; see the notes after the results.", "structure": {"cell": {"a": 4.857, "c": 26.46}, "sites": [["Nb", "6c", 0, 0, 0.1685], ["Nb", "6c", 0, 0, 0.3478], ["Nb", "6c", 0, 0, 0.451], ["Co", "3a", 0, 0, 0], ["Co", "18h", 0.1681, 0.8319, 0.925]], "relaxed_in": "r²SCAN", "starting_structure": "a calculated one from the Materials Project"}, "ground_state": {"method": "r²SCAN", "program": "dft", "energy_above_hull_meV_per_atom": 37, "magnetic_order": "antiferromagnetic", "kind_of_order_is_decided_in_this_method": false}, "notes_on_the_results": {"notes": ["The slab of (0 1 -1 2) gave no values. A run needed more time or memory than it was given.", "The remaining notes are on the crystal's structure and ground state.", "The magnetic order is undecided, since the lowest states are too close to rank with confidence."]}, "run_times": {"this_calculation": ["The learned potential PET-OMat, first guess at the structure, which DFT may not use (26 atoms): 10 s on 4 vCPUs (AMD EPYC).", "The learned potential PET-OMat, screening and relaxations of candidate slabs, 3 runs (at most 96 atoms): from 50 s (1 face) to 1.7 min (6 faces) on 16 vCPUs (Intel Xeon), summing to 3.5 min.", "r²SCAN relaxation in a fixed cell, 2 runs (spin-polarised, cell with vacuum, 6 steps): 6.3 min (26 atoms, 64 k-points) and 3.7 h (78 atoms, 16 k-points) on 16 vCPUs (AMD EPYC).", "r²SCAN single point, 2 runs (26 atoms, spin-polarised): 4.5 min (144 k-points, cell with vacuum) and 14 min (576 k-points) on 16 vCPUs (Intel Xeon).", "r²SCAN single point, 2 runs (spin-polarised): 6.3 min (26 atoms, 612 k-points) and 16 min (78 atoms, 36 k-points, cell with vacuum) on 32 vCPUs (AMD EPYC).", "r²SCAN relaxation in a fixed cell, unfinished, 2 runs (78 atoms, 24 k-points, spin-polarised, cell with vacuum): 8.3 h each on 16 vCPUs (AMD EPYC).", "r²SCAN relaxation in a fixed cell, with its SCF unconverged, 2 runs (78 atoms, 16 k-points, spin-polarised, cell with vacuum): 4.2 to 6.7 h each on 16 vCPUs (AMD EPYC).", "r²SCAN relaxation in a fixed cell, out of memory (78 atoms, 16 k-points, spin-polarised, cell with vacuum): 7 s on 32 vCPUs (AMD EPYC).", "Together these used 519 vCPU-hours."]}}